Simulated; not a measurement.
{"formula": "Bi4In2S9", "space_group": "P-3c1", "property": "point defect", "of": {"defect": "Mg on In's site"}, "method": {"name": "r²SCAN+rVV10 supercell at one k-point, searched from several starting structures in PBEsol, corrected for its size, and set against HSE06's band edges", "program": "VASP 6.6.1, with our DFT code for the band edges and the permittivity, and pydefect 0.10.1 for the correction", "known_error": "Twenty-four acceptors' levels were 0.26 eV from measured ones on average, and mostly too deep; formation energies were 0.5 eV off for Schottky and Frenkel pairs, nearly all in halides, and a like calculation of neutral oxygen vacancies was 0.8 eV off."}, "notes": ["Charges from +1 to −1 were calculated, in a supercell of 90 atoms whose images lie 11.9 Å apart. There, at one mean-value k-point, away from Γ, VASP relaxed ten defect structures with PBEsol, and then, with r²SCAN+rVV10, the best at each charge that the defect held. A relaxation stops, often at its first step in the second functional, once it is predicted to gain under 4 meV more in the first or 8 meV in the second, and that gain is counted. One that runs out of steps may have up to 50 meV left. The size correction (after Kumagai and Oba) uses a static permittivity of 36 to 42 by axis.", "Only the nearest neighbours are listed, so longer bonds may be left out.", "The remaining notes are on the crystal's structure and ground state.", "The ground state's band edges weren't searched for again with spin–orbit coupling, so its gap with that may be too wide. The ground state's two gaps alone don't show whether spin–orbit coupling has inverted the bands.", "Without spin–orbit coupling, the gap in r²SCAN+rVV10 of a compound of Pb, Bi or Po can be far wider than the real one, as it is in PbTe and Bi₂Te₃.", "With spin–orbit coupling a gap in r²SCAN+rVV10 is usually too narrow, unless the bands are inverted, so it needn't be nearer the real one than the gap without."], "caution": "Some of these results are doubtful; see the notes after them.", "values": {"host_band_gap_eV": 1.26, "stable_charges": [0, -1], "transition_levels": [{"charges": "0/-1", "above_valence_band_eV": 0.01, "below_conduction_band_eV": 1.25, "kind": "shallow acceptor"}], "formation_energy_with_fermi_level_at_valence_band_top_eV": {"+1": 1.05, "0": 0.59, "-1": 0.59}, "formation_energy_with_fermi_level_in_mid_gap_eV": -0.04, "growth_for_these_energies": {"favours_the_defect": "most", "chemical_potentials_from_elements_at_0_K_eV": {"Mg": -3.43, "In": -1.98}, "in_equilibrium_with": ["the phases into which the crystal would decompose, in its place", "elemental S", "solid Bi₂S₃ from the Materials Project", "solid BiInS₃ (structure by analogy)", "solid MgIn₂S₄ from the Materials Project"]}}, "structure": {"cell": {"a": 6.896, "c": 18.559}, "sites": [["Bi", "4d", "1/3", "2/3", 0.02], ["Bi", "4d", "1/3", "2/3", 0.3137], ["In", "4c", 0, 0, 0.1509], ["S", "6f", 0.2833, 0, 0.25], ["S", "12g", 0.0316, 0.348, 0.9142]], "relaxed_in": "r²SCAN+rVV10", "starting_structure": "a calculated one from the Alexandria database"}, "ground_state": {"method": "r²SCAN+rVV10", "program": "our DFT code", "energy_above_hull_meV_per_atom": 69, "magnetic_order": "none"}, "notes_on_the_results": {"notes": ["Aligned by the mean electrostatic potential, HSE06's valence-band top lies 0.22 eV below r²SCAN+rVV10's, and its conduction-band bottom 0.08 eV above r²SCAN+rVV10's, whose gap is 0.96 eV with the supercell's settings. These values leave out spin–orbit coupling, which narrows the ground state's gap by 0.34 eV. Unless it is said below, a deep level stays put while those edges move, so its depth changes by that edge's shift.", "The level (0/−1) is shallow: no deeper state of its hole was found by a search that began in PBEsol, and a hydrogen-like model with a calculated band mass of 0.68 free-electron masses binds it by under 0.01 eV. No positive state was found to be stable in the gap (though the crossing (+1/−1) lies only 0.23 eV inside the valence band).", "At a charge of −1, it has 6 S at 2.57 to 2.66 Å, where In had 6 S at 2.60 to 2.68 Å.", "At a charge of +1 it or the atoms near it can rearrange, but the best such structure that was found misses being stable by 0.46 eV where it comes nearest: it has 6 S at 2.45 to 2.80 Å, where In had 6 S at 2.60 to 2.68 Å, and lies 0.5 Å off the site, and one S atom has moved 1.7 Å off its site, and two S have formed a bond of 2.06 Å.", "These energies put the crystal 69 meV per atom above its competing phases of other formulas, so it is taken as level with them, which narrows the chemical potentials' range or fixes them.", "With the Fermi level less than 0.66 eV below the conduction-band bottom its energy is below zero, so it would form until it had pushed the Fermi level back. No growth is in equilibrium with so unstable a crystal. Its own atoms' chemical potentials are on average 0.07 eV higher than those that are used, and one element's may be many times that, which would shift the formation energies, but not the levels."]}, "run_times": {"this_property": ["Our DFT code, r²SCAN single point (30 atoms, 36 k-points): 43 s on 4 vCPUs (Intel Xeon Platinum 8259CL).", "Our DFT code, r²SCAN single point (30 atoms, 72 k-points): 13 s on 16 vCPUs (AMD EPYC).", "Our DFT code, r²SCAN single point with band energies, 2 runs (30 atoms, 36 k-points): 11 s (bands at 4 k-points) and 26 s (bands at 48 k-points) on 16 vCPUs (AMD EPYC).", "Our DFT code, HSE06 single point (30 atoms, 36 k-points): 3.1 min on 32 vCPUs (AMD EPYC).", "Our DFT code, r²SCAN single point with band energies (30 atoms, 36 k-points, bands at 4 k-points): 18 s on 4 vCPUs (AMD EPYC 9R45).", "Our DFT code, r²SCAN DFPT Γ-point phonons, permittivity and Born charges with their ground state (30 atoms, 36 k-points, further k-points of its own for the field's response): 11 s on one H100 GPU.", "pydefect, finite-size charge corrections, 12 runs: 2 to 3 s each on 4 vCPUs, summing to 30 s.", "Its runs, timed or not, include those on the perfect crystal, and any on an element, but not those behind its hull of competing phases."]}}